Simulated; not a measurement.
{"series": "Capture at the levels of Mg_Si–Ti_Si in β-Si₃N₄", "what_changes": "the charge", "about": "These values are gathered from the members' own records, and the series may have further members that aren't given here. A pair of members is compared in the methods that have both. The methods disagree on it if two put it in opposite orders, each by more than any stated margin, and it's otherwise too close to tell if one is within that margin. Signs are counted likewise. A percentage is null where the mean size is within the margin. Agreement between methods doesn't show that they're right.", "quantities": [{"quantity": "the level above the valence band, in eV", "methods_and_checks": ["DFT, in supercells of 120 to 224 sites, with the screened hybrid HSE06, r²SCAN with 1/ε∞ of exact exchange (DD-r²SCAN), the middle-range hybrid HISS and plain r²SCAN. Each has its own band edges and its own curves, along the line between the two charges' minima. A small v is a vacancy. HSE06's levels passed their lab check, missing 55 measured ones, mostly in Si, Ge and GaN, by 0.13 eV on average (10% of the gap), while HISS's and r²SCAN's failed it. HSE06's differences within a host missed by 0.14 eV, nearly their own mean size, its only three in oxides were about 0.4 eV too shallow, and no gate oxide or silicon nitride was checked."], "members": [{"member": "(+1/0)", "note": "It's outside the gap in r²SCAN.", "HSE06": 0.16, "DD-r²SCAN": 0.73, "HISS": 0.61}, {"member": "(0/-1)", "note": "Its own record has further notes.", "HSE06": 1.12, "DD-r²SCAN": 1.33, "HISS": 1.42, "r²SCAN": 0.25}, {"member": "(-1/-2)", "HSE06": 1.32, "DD-r²SCAN": 1.91, "HISS": 1.8, "r²SCAN": 0.82}, {"member": "(-2/-3)", "note": "Its own record has further notes.", "HSE06": 4.95, "DD-r²SCAN": 5.42, "HISS": 5.23, "r²SCAN": 4.46}]}, {"quantity": "the mean of the two charges' relaxation energies, in eV"}, {"quantity": "the classical barrier to capturing an electron, in eV, where the level is in the gap and the curves give one under 2.5", "methods_and_checks": ["DFT, in supercells of 120 to 224 sites, with the screened hybrid HSE06, r²SCAN with 1/ε∞ of exact exchange (DD-r²SCAN), the middle-range hybrid HISS and plain r²SCAN. Each has its own band edges and its own curves, along the line between the two charges' minima. A small v is a vacancy. These missed their lab check: half of 16 in HSE06 were 0.12 to 2.3 eV where the measured activation energy is under 0.09, so a high one doesn't show that the real capture is slow."], "members": [{"member": "(+1/0)", "note": "HSE06's is over 2.5."}, {"member": "(0/-1)", "note": "Its own record has further notes. HSE06's is not found, as the level stops moving. In HSE06 and r²SCAN the carrier moves to other atoms on the way to the conduction band, and the curves follow it."}, {"member": "(-1/-2)", "note": "HSE06's is over 2.5."}, {"member": "(-2/-3)", "note": "Its own record has further notes.", "HSE06": 0.0, "r²SCAN": 0.01}]}, {"quantity": "the classical barrier to capturing a hole, in eV, where the level is in the gap and the curves give one under 2.5", "methods_and_checks": ["DFT, in supercells of 120 to 224 sites, with the screened hybrid HSE06, r²SCAN with 1/ε∞ of exact exchange (DD-r²SCAN), the middle-range hybrid HISS and plain r²SCAN. Each has its own band edges and its own curves, along the line between the two charges' minima. A small v is a vacancy. These missed their lab check: half of 16 in HSE06 were 0.12 to 2.3 eV where the measured activation energy is under 0.09, so a high one doesn't show that the real capture is slow."], "members": [{"member": "(+1/0)", "note": "HSE06's, DD-r²SCAN's and HISS's rest on an extended curve.", "HSE06": 0.09, "DD-r²SCAN": 0.0, "HISS": 0.03}, {"member": "(0/-1)", "note": "Its own record has further notes."}, {"member": "(-1/-2)", "note": "HSE06's, DD-r²SCAN's, HISS's and r²SCAN's rest on an extended curve.", "r²SCAN": 0.04}, {"member": "(-2/-3)", "note": "Its own record has further notes. HSE06's is over 2.5."}]}]}